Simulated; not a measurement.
{"material": "amorphous C₈₈H₁₂ at 3.004 g/cm³", "family": "covalent amorphous films", "design": {"base": "C", "second": "H", "second_percent": 12, "third": null, "third_percent": 0, "fourth": null, "fourth_percent": 0, "packing": 93}, "nominal_atomic_percent": {"C": 88.0, "H": 12.0}, "method": "One cell of this glass, which learned potentials quenched from the melt and DFT then relaxed. One cell's values scatter about the glass's. Springs hindered gas molecules from forming while it was hot, and where there is Si they also hinder any O from bonding to C or H. The density is an input. So fast a quench leaves far more dangling bonds than a real film has, and the composition may really crystallise or unmix. VASP then calculated the cells in r²SCAN+rVV10 at one k-point, without spin. A cell counts as relaxed if no force is over 0.15 eV/Å. A learned potential proposes how the ions follow a strain or a field, and directions in which it slides are pinned. That can leave one cell's modulus a fifth too high. The moduli are Voigt's averages, an upper bound. Neighbours are counted within 0.4 Å of the sum of their covalent radii but not across four-membered rings, and their means are over the atoms other than hydrogen. The mean bond length averages each kind of bond's median, and leaves out bonds to hydrogen. The formation energy is from the elements' crystals and molecules, whose runs had their own cutoff and k-meshes, with no correction. The electrons' responses are plain r²SCAN's. The spectrum is of independent electrons on a finer mesh, with the empty bands raised by HSE06's shift. The index is at 633 nm, from ε∞ in a finite field, with that spectrum's dispersion. A defect's absorption can pull a cell's index below √ε∞.", "check_against_measurements": {"summary": "Against measurements on deposited films, at their measured densities, this method's mean error, and its root-mean-square error in a change, were: Young's modulus 15% high and 31% (9 cases, and 4 with no value); index 31% high and 76% (10 cases, and 7 with no value); dielectric constant κ 4% low and 23% (13 cases, and 1 with no value). Over amorphous materials of all sorts, they were 1% high and 2% for 50 bond lengths, and 1% high and 13% for 53 coordination numbers. The index did no better than predicting no change. No formation energy or thermal conductivity was compared.", "properties": {"Young's modulus": {"bar": "missed, with an error in a change of 31%, against a bar of 22% and 143% for predicting no change", "least_change_taken_as_resolved": "37%"}, "dielectric constant κ": {"bar": "missed, with an error in a change of 23%, against a bar of 15% and 40% for predicting no change", "least_change_taken_as_resolved": "27%"}, "mean bond length": {"bar": "missed, with an error in a change of 2.7% among films, against a bar of 2% and 22% for predicting no change", "least_change_taken_as_resolved": "4%"}, "mean coordination number": {"bar": "missed, with an error in a change of 13% (15% among films), against a bar of 10% and 69% for predicting no change", "least_change_taken_as_resolved": "17%"}}, "failed": {"refractive index": "an error in a change of 76%, against a bar of 3.5% and 18% for predicting no change"}}, "atoms_in_the_cell": {"C": 93, "H": 12}, "density_g_per_cm3": 3.004, "youngs_modulus_gpa": 668.323, "mean_coordination": 3.677, "mean_bond_length_angstrom": 1.509, "formation_energy_ev_per_atom": 0.471, "pressure_gpa": 17.326, "bulk_modulus_gpa": 343.815, "shear_modulus_gpa": 284.145, "failures": [], "structure_from_the_learned_potential": {"cubic_cell_side_angstrom": 8.546, "positions_angstrom": {"C": [[0.784, 2.198, 7.632], [1.068, 0.075, 0.498], [7.548, 5.076, 3.822], [7.171, 6.418, 0.015], [6.083, 6.009, 5.722], [3.692, 0.389, 5.03], [2.961, 4.119, 0.351], [7.427, 8.167, 6.94], [0.963, 8.256, 2.855], [1.828, 6.5, 5.363], [5.026, 5.28, 0.078], [0.878, 6.555, 7.703], [7.334, 3.487, 5.555], [5.998, 2.05, 3.787], [0.256, 1.079, 8.364], [4.524, 0.654, 2.639], [2.343, 2.057, 1.693], [7.737, 5.093, 0.351], [6.387, 7.969, 3.853], [2.653, 8.365, 7.174], [5.201, 8.475, 0.34], [7.92, 6.791, 7.292], [0.381, 7.576, 1.673], [1.42, 1.33, 5.453], [1.591, 5.549, 3.006], [7.871, 1.539, 2.676], [5.089, 6.929, 2.203], [6.711, 1.827, 7.23], [5.378, 1.13, 6.859], [5.833, 3.659, 5.488], [6.712, 0.153, 0.731], [0.446, 0.937, 3.212], [5.952, 8.193, 6.596], [1.077, 5.604, 4.508], [7.858, 3.637, 4.127], [5.646, 3.182, 0.449], [3.005, 8.031, 1.5], [2.953, 3.385, 3.514], [3.714, 5.026, 8.204], [1.246, 1.849, 4.057], [1.274, 3.225, 1.624], [6.744, 1.032, 1.92], [4.122, 7.494, 5.372], [0.795, 3.346, 4.079], [1.706, 5.801, 6.731], [7.012, 4.683, 1.562], [1.015, 4.403, 6.52], [5.589, 4.465, 1.163], [1.594, 3.965, 2.914], [5.639, 7.388, 5.279], [1.236, 3.467, 7.702], [0.714, 5.442, 0.549], [3.499, 2.946, 1.214], [3.106, 0.932, 8.084], [6.559, 6.947, 2.496], [7.372, 7.45, 1.235], [5.249, 2.472, 4.895], [6.652, 3.065, 8.023], [7.435, 0.697, 8.028], [1.445, 4.208, 5.103], [2.481, 7.927, 2.926], [4.472, 8.113, 1.615], [5.858, 0.705, 3.177], [3.771, 7.265, 6.906], [3.237, 6.406, 4.802], [4.705, 4.656, 2.35], [7.971, 4.459, 6.512], [2.928, 3.923, 4.996], [2.961, 6.394, 3.297], [0.861, 6.16, 1.794], [3.91, 3.621, 2.501], [0.432, 1.787, 6.326], [7.587, 2.057, 6.004], [7.124, 5.585, 2.682], [5.757, 6.298, 8.165], [2.378, 0.723, 0.88], [1.466, 7.836, 7.898], [4.614, 2.37, 0.448], [8.205, 5.99, 4.727], [3.229, 5.751, 7.007], [7.535, 5.854, 6.107], [2.542, 1.898, 3.277], [4.66, 1.445, 5.608], [2.466, 0.555, 5.847], [5.118, 7.49, 7.669], [4.275, 5.979, 2.676], [5.236, 4.908, 5.571], [7.205, 2.573, 3.406], [3.75, 5.135, 5.497], [4.575, 1.126, 8.215], [3.335, 0.588, 3.556], [1.501, 4.127, 0.432], [7.468, 4.124, 7.834]], "H": [[8.175, 6.998, 4.364], [4.476, 1.586, 2.11], [6.267, 1.939, 1.611], [0.264, 2.851, 1.625], [2.783, 1.862, 7.645], [3.132, 3.09, 5.663], [7.356, 3.715, 1.888], [7.289, 1.386, 5.216], [8.026, 8.502, 6.104], [1.419, 7.501, 5.337], [2.723, 7.156, 0.91], [7.377, 8.246, 4.176]]}}, "structure_relaxed_by_dft": {"cubic_cell_side_angstrom": 8.546, "positions_angstrom": {"C": [[0.824, 2.231, 7.681], [1.052, 0.116, 0.466], [7.533, 5.063, 3.815], [7.168, 6.409, 8.491], [6.073, 5.996, 6.102], [3.704, 0.381, 5.015], [2.827, 3.958, 0.125], [7.426, 8.194, 6.936], [0.947, 8.243, 2.856], [1.849, 6.521, 5.309], [4.942, 5.28, 8.492], [0.901, 6.735, 7.514], [7.358, 3.493, 5.577], [5.975, 2.047, 3.782], [0.237, 1.175, 8.407], [4.513, 0.65, 2.631], [2.329, 2.023, 1.7], [7.722, 5.113, 0.366], [6.385, 7.943, 3.879], [2.707, 8.381, 7.18], [5.205, 8.445, 0.34], [7.967, 6.819, 7.291], [0.345, 7.554, 1.668], [1.442, 1.393, 5.499], [1.621, 5.544, 3.016], [7.863, 1.521, 2.704], [5.061, 6.934, 2.205], [6.702, 1.844, 7.229], [5.373, 1.15, 6.865], [5.834, 3.679, 5.477], [6.711, 0.134, 0.735], [0.449, 0.922, 3.233], [5.943, 8.246, 6.597], [1.077, 5.608, 4.498], [7.864, 3.634, 4.143], [5.615, 3.209, 0.422], [2.98, 8.008, 1.498], [2.953, 3.382, 3.491], [3.678, 5.022, 8.11], [1.253, 1.852, 4.075], [1.251, 3.165, 1.67], [6.729, 1.009, 1.935], [4.138, 7.499, 5.365], [0.798, 3.347, 4.102], [1.73, 5.858, 6.683], [6.922, 4.703, 1.556], [1.093, 4.431, 6.564], [5.513, 4.519, 1.078], [1.598, 3.938, 2.941], [5.656, 7.397, 5.335], [1.565, 3.501, 7.752], [0.634, 5.322, 0.732], [3.451, 2.918, 1.144], [3.134, 0.922, 8.114], [6.517, 6.936, 2.511], [7.343, 7.419, 1.21], [5.257, 2.465, 4.882], [6.659, 3.076, 8.038], [7.443, 0.717, 8.021], [1.472, 4.215, 5.119], [2.476, 7.908, 2.921], [4.45, 8.109, 1.613], [5.841, 0.686, 3.182], [3.777, 7.286, 6.891], [3.266, 6.411, 4.769], [4.634, 4.667, 2.263], [8.051, 4.433, 6.563], [2.953, 3.935, 4.977], [2.954, 6.383, 3.281], [0.875, 6.145, 1.8], [3.853, 3.63, 2.412], [0.449, 1.871, 6.365], [7.588, 2.071, 6.02], [7.005, 5.561, 2.717], [5.788, 6.23, 7.781], [2.37, 0.708, 0.882], [1.485, 7.885, 7.845], [4.615, 2.362, 0.442], [8.178, 5.974, 4.752], [3.229, 5.778, 6.944], [7.593, 5.832, 6.159], [2.55, 1.883, 3.286], [4.626, 1.454, 5.609], [2.502, 0.602, 5.872], [5.11, 7.519, 7.654], [4.253, 5.975, 2.656], [5.243, 4.875, 5.611], [7.204, 2.559, 3.421], [3.763, 5.145, 5.483], [4.595, 1.111, 8.238], [3.326, 0.569, 3.553], [1.431, 4.122, 0.566], [7.512, 4.099, 7.874]], "H": [[8.139, 6.987, 4.401], [4.457, 1.595, 2.136], [6.271, 1.908, 1.593], [0.231, 2.813, 1.685], [2.817, 1.841, 7.665], [3.169, 3.102, 5.642], [7.242, 3.715, 1.874], [7.31, 1.39, 5.234], [8.03, 8.521, 6.097], [1.456, 7.529, 5.273], [2.682, 7.133, 0.901], [7.378, 8.259, 4.178]]}}, "run_times": ["melt and quenches on learned NEPs in LAMMPS, and an anneal on PET-MAD-S 1.6, 6 runs (105 to 112 atoms): 6,331 to 8,435 s each on 4 vCPUs (AMD EPYC).", "r²SCAN+rVV10 relaxation in VASP, 5 runs (105 to 112 atoms): 239 to 781 s each on 16 vCPUs (AMD EPYC, Intel Xeon).", "r²SCAN response to a field in VASP (112 atoms): 1,168 s on 16 vCPUs (AMD EPYC).", "r²SCAN+rVV10 force constants in VASP (112 atoms): 645 s on 16 vCPUs (AMD EPYC).", "r²SCAN+rVV10 elastic constants in VASP, 5 runs (105 to 112 atoms): 457 to 1,356 s each on 16 vCPUs (AMD EPYC, Intel Xeon).", "HSE06 levels in VASP, 4 runs (106 to 112 atoms): 57 to 549 s each on 16 vCPUs (AMD EPYC, Intel Xeon).", "r²SCAN optical spectrum in VASP, 4 runs (106 to 112 atoms): 209 to 590 s each on 16 vCPUs (AMD EPYC).", "r²SCAN response to a field in VASP, with no result, 3 runs: 56 to 3,474 s each on 16 vCPUs (AMD EPYC)."]}